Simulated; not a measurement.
{"formula": "Y3Zr2Zn3", "space_group": "Immm", "property": "plasma frequency and Fermi velocity", "method": {"name": "r²SCAN", "program": "The DFT code and BoltzTraP2 26.3.1", "known_error": "In our tests on 28 metals, its plasma frequencies missed the measured ones by 13% in the median and were mostly too high, most of all in the magnets Fe and FeSn, at 1.7 and 2.6 times the measured."}, "notes": ["BoltzTraP2 interpolated the bands from 523 irreducible k-points. The sums over the Fermi surface are at 300 K, without spin–orbit coupling. The plasma frequency is Drude's, unscreened. All electrons are taken to have one mean free path λ, which isn't calculated. Correlations that make electrons heavier are left out."], "values": {"plasma_frequency_eV": 2.92, "rms_fermi_velocity_1e5_m_per_s": 3.33, "resistivity_times_mean_free_path_1e-16_ohm_m2": 20.6, "lowest_plasma_frequency_eV": 1.96, "highest_plasma_frequency_eV": 3.79, "resistivity_times_mean_free_path_along_best_axis_1e-16_ohm_m2": 13.2, "resistivity_times_mean_free_path_along_worst_axis_1e-16_ohm_m2": 40.7}, "structure": {"cell": {"a": 3.46, "b": 5.033, "c": 20.882}, "sites": [["Y", "2a", 0, 0, 0], ["Y", "4j", 0.5, 0, 0.3767], ["Zr", "4i", 0, 0, 0.2315], ["Zn", "2c", 0.5, 0.5, 0], ["Zn", "4j", 0.5, 0, 0.1197]], "relaxed_in": "r²SCAN", "starting_structure": "a calculated one from the Alexandria database"}, "ground_state": {"method": "r²SCAN", "program": "dft", "energy_above_hull_meV_per_atom": 34, "magnetic_order": "none"}, "notes_on_the_results": {"notes": ["The plasma frequency is 3.79 eV along a, 2.73 along b and 1.96 along c, with a root mean square of 2.92. On their own k-mesh, these sums have 0.67 states per eV and atom at the Fermi level.", "The resistivity times λ is 13.2 × 10⁻¹⁶ Ω m² along a, 22.2 along b and 40.7 along c, with a harmonic mean of 20.6."]}, "run_times": {"this_property": ["r²SCAN single point with band energies (8 atoms, 336 k-points, bands at 80 k-points): 26 s on 4 vCPUs (AMD EPYC).", "r²SCAN single point with band energies, 4 runs (8 atoms, 336 k-points): from 12 s (bands at 229 k-points) to 18 s (bands at 320 k-points) on 16 vCPUs (AMD EPYC), summing to 60 s.", "BoltzTraP2, band interpolation and Boltzmann transport, 3 runs (8 atoms, 7 bands): from 4 s (80 irreducible k-points) to 6 s (523 irreducible k-points) on 4 vCPUs (AMD EPYC), summing to 14 s.", "Together these used 19 vCPU-minutes."]}}